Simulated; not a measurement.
{"formula": "LiMo6Cl13", "space_group": "P-1", "property": "electric field gradients and quadrupole couplings", "method": {"name": "r²SCAN+U (U = 2.7 eV on Mo)", "program": "dft", "known_error": "In our tests on 74 crystals, none a known magnet or with a U, 83 quadrupole couplings lay typically 10% from the measured ones, but small ones can be far off, and in four salts with nearly degenerate d orbitals Fe's Mössbauer splittings were mostly 1.6 to 3 times too large."}, "notes": ["The gradients are for atoms at rest. Vzz is the tensor's principal value of largest size. A coupling is the size of eQVzz/h, for the isotope's tabulated quadrupole moment Q (Stone, IAEA, INDC(NDS)-0833, 2021). A site's number counts its element's sites in the structure's order.", "The remaining notes are on the crystal's structure and ground state.", "A U works against bonds between atoms of Mo or W, and favours moments in their place. There are such bonds in this crystal, whose energy above the hull may therefore be much too high, unless the competing phases have them too.", "In our tests on five chlorides and bromides, the gap in r²SCAN with a U was up to 1.5 eV too narrow."], "caution": "The crystal's structure or ground state is in some doubt; see the notes after the results.", "values": {"sites": {"Li": {"Vzz_1e21_V_per_m2": 0.018, "asymmetry": 0.46, "isotope": "7Li", "quadrupole_coupling_size_MHz": 0.018, "highest_NQR_line_MHz": 0.009}, "Mo1": {"Vzz_1e21_V_per_m2": -12.6, "asymmetry": 0.1, "isotope": "95Mo", "quadrupole_coupling_size_MHz": 6.68, "highest_NQR_line_MHz": 2.0}, "Mo2": {"Vzz_1e21_V_per_m2": -12.2, "asymmetry": 0.09, "isotope": "95Mo", "quadrupole_coupling_size_MHz": 6.5, "highest_NQR_line_MHz": 1.95}, "Mo3": {"Vzz_1e21_V_per_m2": -12.6, "asymmetry": 0.05, "isotope": "95Mo", "quadrupole_coupling_size_MHz": 6.68, "highest_NQR_line_MHz": 2.0}, "Mo4": {"Vzz_1e21_V_per_m2": -12.3, "asymmetry": 0.03, "isotope": "95Mo", "quadrupole_coupling_size_MHz": 6.53, "highest_NQR_line_MHz": 1.96}, "Mo5": {"Vzz_1e21_V_per_m2": -8.0, "asymmetry": 0.14, "isotope": "95Mo", "quadrupole_coupling_size_MHz": 4.25, "highest_NQR_line_MHz": 1.27}, "Mo6": {"Vzz_1e21_V_per_m2": -8.18, "asymmetry": 0.07, "isotope": "95Mo", "quadrupole_coupling_size_MHz": 4.35, "highest_NQR_line_MHz": 1.3}, "Cl1": {"Vzz_1e21_V_per_m2": 10.4, "asymmetry": 0.26, "Vzz_axis": "towards a neighbouring Mo", "isotope": "35Cl", "quadrupole_coupling_size_MHz": 20.6, "highest_NQR_line_MHz": 10.4}, "Cl2": {"Vzz_1e21_V_per_m2": 10.8, "asymmetry": 0.18, "Vzz_axis": "towards a neighbouring Mo", "isotope": "35Cl", "quadrupole_coupling_size_MHz": 21.4, "highest_NQR_line_MHz": 10.8}, "Cl3": {"Vzz_1e21_V_per_m2": 7.09, "asymmetry": 0.08, "Vzz_axis": "at 36° to its shortest bond (to Mo)", "isotope": "35Cl", "quadrupole_coupling_size_MHz": 14.0, "highest_NQR_line_MHz": 7.01}, "Cl4": {"Vzz_1e21_V_per_m2": 6.99, "asymmetry": 0.15, "Vzz_axis": "at 37° to its shortest bond (to Mo)", "isotope": "35Cl", "quadrupole_coupling_size_MHz": 13.8, "highest_NQR_line_MHz": 6.93}, "Cl5": {"Vzz_1e21_V_per_m2": 10.9, "asymmetry": 0.21, "Vzz_axis": "towards a neighbouring Mo", "isotope": "35Cl", "quadrupole_coupling_size_MHz": 21.6, "highest_NQR_line_MHz": 10.9}, "Cl6": {"Vzz_1e21_V_per_m2": 6.82, "asymmetry": 0.11, "Vzz_axis": "at 38° to its shortest bond (to Mo)", "isotope": "35Cl", "quadrupole_coupling_size_MHz": 13.5, "highest_NQR_line_MHz": 6.75}, "Cl7": {"Vzz_1e21_V_per_m2": 11.0, "asymmetry": 0.16, "Vzz_axis": "towards a neighbouring Mo", "isotope": "35Cl", "quadrupole_coupling_size_MHz": 21.7, "highest_NQR_line_MHz": 10.9}, "Cl8": {"Vzz_1e21_V_per_m2": 7.2, "asymmetry": 0.06, "Vzz_axis": "at 35° to its shortest bond (to Mo)", "isotope": "35Cl", "quadrupole_coupling_size_MHz": 14.2, "highest_NQR_line_MHz": 7.11}, "Cl9": {"Vzz_1e21_V_per_m2": 6.71, "asymmetry": 0.15, "Vzz_axis": "at 39° to its shortest bond (to Mo)", "isotope": "35Cl", "quadrupole_coupling_size_MHz": 13.3, "highest_NQR_line_MHz": 6.65}, "Cl10": {"Vzz_1e21_V_per_m2": 12.1, "asymmetry": 0.5, "Vzz_axis": "at 26° to its shortest bond (to Mo)", "isotope": "35Cl", "quadrupole_coupling_size_MHz": 23.9, "highest_NQR_line_MHz": 12.4}, "Cl11": {"Vzz_1e21_V_per_m2": 7.18, "asymmetry": 0.13, "Vzz_axis": "at 36° to its shortest bond (to Mo)", "isotope": "35Cl", "quadrupole_coupling_size_MHz": 14.2, "highest_NQR_line_MHz": 7.11}, "Cl12": {"Vzz_1e21_V_per_m2": 7.02, "asymmetry": 0.11, "Vzz_axis": "at 37° to its shortest bond (to Mo)", "isotope": "35Cl", "quadrupole_coupling_size_MHz": 13.9, "highest_NQR_line_MHz": 6.94}, "Cl13": {"Vzz_1e21_V_per_m2": 6.74, "asymmetry": 0.1, "Vzz_axis": "along c", "isotope": "35Cl", "quadrupole_coupling_size_MHz": 13.3, "highest_NQR_line_MHz": 6.67}}}, "structure": {"cell": {"a": 9.209, "b": 9.178, "c": 14.057, "alpha": 98.14, "beta": 108.66, "gamma": 102.86}, "sites": [["Li", "2i", 0.0842, 0.328, 0.262], ["Mo", "2i", 0.317, 0.0363, 0.4184], ["Mo", "2i", 0.3355, 0.4164, 0.0409], ["Mo", "2i", 0.3642, 0.5751, 0.9053], ["Mo", "2i", 0.3946, 0.7938, 0.4675], ["Mo", "2i", 0.4389, 0.0297, 0.6118], ["Mo", "2i", 0.4461, 0.3217, 0.9025], ["Cl", "2i", 0.0766, 0.0855, 0.3106], ["Cl", "2i", 0.121, 0.3088, 0.0989], ["Cl", "2i", 0.1598, 0.3195, 0.8548], ["Cl", "2i", 0.1646, 0.8652, 0.4996], ["Cl", "2i", 0.188, 0.6709, 0.7763], ["Cl", "2i", 0.2648, 0.6645, 0.0412], ["Cl", "2i", 0.2558, 0.5198, 0.4184], ["Cl", "2i", 0.2817, 0.8089, 0.2836], ["Cl", "2i", 0.3624, 0.2563, 0.5577], ["Cl", "2i", 0.3652, 0.0735, 0.7697], ["Cl", "2i", 0.4196, 0.175, 0.0356], ["Cl", "2i", 0.4861, 0.2049, 0.3455], ["Cl", "2i", 0.4778, 0.4822, 0.7776]], "relaxed_in": "r²SCAN+U (U = 2.7 eV on Mo)", "starting_structure": "a calculated one from the Materials Project"}, "ground_state": {"method": "r²SCAN+U", "program": "dft", "energy_above_hull_meV_per_atom": 289, "magnetic_order": "none"}, "notes_on_the_results": {"notes": ["By Löwdin's projections, Cl10's p orbital along the axis of Vzz holds 1.70 electrons, and the two across it 1.89 each on average; Cl5's p orbital along the axis of Vzz holds 1.73 electrons, and the two across it 1.92 each on average; Cl7's p orbital along the axis of Vzz holds 1.73 electrons, and the two across it 1.93 each on average. These counts move charge from anions to cations, so they compare only between sites with like neighbours, and to about 0.03 electron. In our tests an imbalance of under 0.2 electron followed the gradient poorly.", "The remaining notes are on the crystal's structure and ground state.", "The crystal's relaxation moved far from the starting structure.", "The lowest calculated mixture of competing phases rests on the fitted energy of Mo, with which that metal's compounds are usually off by 0.1 eV for each of its atoms, and seldom by over 0.3. Alloys and other metal-rich compounds of Mo are left out in r²SCAN+U, and one of them might lower the mixture."]}, "run_times": {"this_property": ["r²SCAN+U single point with electric field gradients (40 atoms, 48 k-points): 58 s on 16 vCPUs (AMD EPYC).", "r²SCAN+U single point (40 atoms, 48 k-points): 89 s on 16 vCPUs (AMD EPYC).", "Together these used 39 vCPU-minutes."]}}